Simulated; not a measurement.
{"formula": "Ta14Al", "space_group": "P4_2/mnm", "property": "plasma frequency and Fermi velocity", "method": {"name": "r²SCAN", "program": "The DFT code and BoltzTraP2 26.3.1", "known_error": "In our tests on 28 metals, its plasma frequencies missed the measured ones by 13% in the median and were mostly too high, most of all in the magnets Fe and FeSn, at 1.7 and 2.6 times the measured."}, "notes": ["BoltzTraP2 interpolated the bands from 4750 irreducible k-points. The sums over the Fermi surface are at 300 K, without spin–orbit coupling. The plasma frequency is Drude's, unscreened. All electrons are taken to have one mean free path λ, which isn't calculated. Correlations that make electrons heavier are left out."], "structure": {"cell": {"a": 10.216, "c": 5.225}, "sites": [["Ta", "4f", 0.3939, 0.3939, 0], ["Ta", "8i", 0.0669, 0.7422, 0], ["Ta", "8i", 0.1288, 0.4652, 0], ["Ta", "8j", 0.1844, 0.1844, 0.2507], ["Al", "2a", 0, 0, 0]], "relaxed_in": "r²SCAN", "starting_structure": "a calculated one from the Open Quantum Materials Database"}, "values": {"plasma_frequency_eV": 1.99, "rms_fermi_velocity_1e5_m_per_s": 2.04, "resistivity_times_mean_free_path_1e-16_ohm_m2": 27.8, "lowest_plasma_frequency_eV": 1.99, "highest_plasma_frequency_eV": 2.0, "resistivity_times_mean_free_path_along_best_axis_1e-16_ohm_m2": 26.8, "resistivity_times_mean_free_path_along_worst_axis_1e-16_ohm_m2": 29.9}, "ground_state": {"method": "r²SCAN", "program": "dft", "energy_above_hull_meV_per_atom": 31, "magnetic_order": "none"}, "notes_on_the_results": {"notes": ["The plasma frequency is 2.00 eV in the ab plane and 1.99 along c, with a root mean square of 1.99. On their own k-mesh, these sums have 0.66 states per eV and atom at the Fermi level.", "The resistivity times λ is 26.8 × 10⁻¹⁶ Ω m² in the ab plane and 29.9 along c, with a harmonic mean of 27.8."]}, "run_times": {"this_property": ["r²SCAN single point with band energies, 25 runs (30 atoms, 80 k-points): from 27 s (bands at 27 k-points) to 8.0 min (bands at 320 k-points) on 16 vCPUs, summing to 64 min.", "BoltzTraP2, band interpolation and Boltzmann transport, 6 runs (30 atoms): from 3 s (16 bands, 27 irreducible k-points) to 39 s (17 bands, 1,755 irreducible k-points) on 4 vCPUs (AMD EPYC), summing to 63 s.", "BoltzTraP2, band interpolation and Boltzmann transport (30 atoms, 17 bands, 4,750 irreducible k-points): 2.2 min on 32 vCPUs (AMD EPYC).", "Together these used 18 vCPU-hours."]}}